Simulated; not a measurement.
{"title": "Diffusion of Au through Os, by vacancies", "series": ["Au in elemental metals, on the host's site", "Guests in Os, on the host's site"], "method": "Plane-wave PAW DFT in our DFT code, in a neutral periodic cell of the ideal crystal, of fixed size, at 0 K, with no zero-point energy or spin–orbit coupling. The learned potential PET-OMat-S 1.0 proposed starting structures, and gives none of the values. r²SCAN relaxed them with quicker settings: a 3×3×2 k-mesh, a smearing of 0.2 eV, coarser grids, larger cores for a host's late metals, and plane waves that fade out around 390 eV. r²SCAN's energies are single points at those structures, on a 6×6×5 mesh (interpolated from a coarser one) with that cutoff at 570 eV and a search for lower electronic and magnetic states, and are extrapolated from a smearing of 0.1 eV to none. PBEsol, RPBE and optB86b-vdW gave single points on the coarse mesh, with spin only where r²SCAN has moments and with those structures stretched to each one's own lattice, and take r²SCAN's correction for the mesh.", "search": "The potential found 7 forms and tried 33 paths between them. r²SCAN then made 8 relaxations, screened the saddles that could matter by single points, and made 9 climbing-image elastic bands, from bent starts. No saddle's vibrations were calculated. The search allows one vacancy, within 4.9 Å of the guest, and at most one host atom on a wrong site, so it leaves out clusters of vacancies. This is diffusion through the perfect lattice, while in a real film grain boundaries are often much faster.", "definitions": "The migration barrier is the highest saddle of the lowest path found on which the guest can travel without end, over the defect's lowest form. The pair has to travel as a whole, so the vacancy must also get round the guest, or leave it and come back. A binding energy is positive where the two attract. The activation energies are the highest saddle over the lone guest on its site, with and without the cost of making the vacancy, and hold at low temperature while few guests are paired. But where a vacancy costs less than the binding energy, most guests on these sites are paired in equilibrium, so the one with equilibrium vacancies counts from the pair, and equals the migration barrier. Clusters aren't allowed for. A guest that prefers another sort of site has to pay that difference too. A removed host atom joins the host. A relaxation volume is by how much the defect would swell the crystal at a fixed shape (which the bulk modulus also assumes), and directions are on the conventional cell's three axes.", "known_errors": "Against measurements, the main method's activation energies were 7% off on average (0.23 eV, and at worst 32% too low, for Pt in Pt) for self-diffusion in 9 metals, and 6% off on average (0.22 eV, and at worst 17% too high, for Al in Zr) for 14 solutes in Ni, W, Ti and Zr. Differences between guests in one host were off by 0.28 eV, which is 74% of their mean size, and 10 of the 11 over 0.3 eV had the right sign. That misses our mark for the differences. The barrier wasn't checked apart from the other terms. In tests, a final mesh 1.6 times as dense moved 9 barriers by 0.01 eV on average (0.4% of their size, and 0.03 eV at most), and 21 vacancies' formation energies by 0.03 eV on average (1.4% of their size, and 0.13 eV at most). Cells of twice the size moved 14 barriers by 0.09 eV on average (3.0% of their size, and 0.39 eV at most), and 12 vacancies' formation energies by 0.07 eV on average (2.3% of their size, and 0.29 eV at most). VASP in our DFT code's place moved 7 barriers by 0.01 eV on average (0.3% of their size, and 0.02 eV at most), and 4 vacancies' formation energies by 0.01 eV on average (0.3% of their size, and 0.02 eV at most). The search can miss a lower path or form. Of 53 routes that a test searched again, twice as hard and with other potentials, 4 ended with a saddle or a resting form over 0.1 eV lower, and 2 with one that much higher, by up to 23% of the barrier. Binding energies are less sure in proportion. The denser mesh moved 7 of them by 0.03 eV on average (9% of their size, and 0.06 eV at most), and the larger cells moved 10 by 0.04 eV (10%, and 0.14 eV at most).", "host": {"name": "Os", "structure": "hexagonal close-packed", "space_group": "P6_3/mmc (194)", "r²SCAN lattice constants, Å": [2.738, 2.738, 4.318], "r²SCAN bulk modulus, GPa": 427, "supercell": "96 sites, at least 10.95 Å from their images"}, "values": {"migration barrier, eV": {"r²SCAN": 3.22, "PBEsol": 3.27, "RPBE": 2.99, "optB86b-vdW": 3.09}, "vacancy's formation energy, eV": {"r²SCAN": 3.27, "PBEsol": 3.48, "RPBE": 3.08, "optB86b-vdW": 3.31}, "activation energy with equilibrium vacancies, eV": {"r²SCAN": 5.84, "PBEsol": 6.12, "RPBE": 5.45, "optB86b-vdW": 5.79}, "binding energy of the lowest pair, eV": {"r²SCAN": 0.65, "PBEsol": 0.63, "RPBE": 0.61, "optB86b-vdW": 0.61}, "activation energy at a fixed concentration of vacancies, eV": {"r²SCAN": 2.56, "PBEsol": 2.64, "RPBE": 2.38, "optB86b-vdW": 2.48}, "r²SCAN binding energy of a pair 4.71 Å apart, partly with the quicker settings, eV": 0.06, "the path's highest hop that moves the guest": {"in which": "the guest moves 2.54 Å", "its top over the lowest pair, eV": {"r²SCAN": 1.79, "PBEsol": 1.88, "RPBE": 1.66, "optB86b-vdW": 1.75}}, "directions": "That barrier is for travel within the (0 0 1) plane or any equivalent. A vacancy that goes further than 4.9 Å from the guest wasn't tried, and might open more directions at that barrier.", "migration barrier in all three dimensions (an upper bound), eV": {"r²SCAN": 3.42, "PBEsol": 3.48, "RPBE": 3.2, "optB86b-vdW": 3.28}, "agreement": "r²SCAN, PBEsol, RPBE and optB86b-vdW put the migration barrier from 2.99 to 3.27 eV, a spread of 9% of r²SCAN's value."}, "rates": {"about": "Each is log₁₀ of a rate in s⁻¹, as ν exp(−E/kT) with that functional's energy. ν is 3.4 THz, the frequency in a sine-shaped well of the limiting hop's r²SCAN height, length and mass. That leaves out the entropy and the number of equivalent hops, which can add two or more decades, and an error of 0.1 eV is 0.75 decades at 400 °C.", "one pair's passages over the highest saddle": {"100 °C": {"r²SCAN": -30.9, "PBEsol": -31.6, "RPBE": -27.9, "optB86b-vdW": -29.2}, "400 °C": {"r²SCAN": -11.6, "PBEsol": -11.9, "RPBE": -9.9, "optB86b-vdW": -10.6}, "800 °C": {"r²SCAN": -2.6, "PBEsol": -2.8, "RPBE": -1.5, "optB86b-vdW": -2.0}}, "one guest atom's, with equilibrium vacancies": {"100 °C": {"r²SCAN": -66.3, "PBEsol": -70.1, "RPBE": -61.1, "optB86b-vdW": -65.6}, "400 °C": {"r²SCAN": -31.2, "PBEsol": -33.3, "RPBE": -28.3, "optB86b-vdW": -30.8}, "800 °C": {"r²SCAN": -14.9, "PBEsol": -16.2, "RPBE": -13.1, "optB86b-vdW": -14.6}}}, "the lowest form, in r²SCAN": {"form": "The guest is on a site of Os, 0.1 Å from its centre. Empty site: Os (2.6 Å from the guest).", "guest's nearest atoms' distances, Å": {"Os": [2.68, 2.68, 2.72, 2.72, 2.74, 2.76, 2.76, 2.79, 2.79, 2.81, 2.81]}, "guest's Bader charge, e": -0.38, "guest's Bader volume, Å³": 16.2, "guest's moment, μB": 0.0, "relaxation volume, Å³": -1.6, "atoms around the guest (x y z from it, Å)": "Os -0.05 1.63 2.13; Os -1.43 -0.77 2.13; Os 2.72 0.00 -0.09; Os 1.36 -2.35 -0.09; Os 1.33 -0.77 -2.27; Os 1.33 2.41 -0.06; Os -1.42 -2.36 -0.06; Os -0.05 1.62 -2.28; Os -1.42 -0.77 -2.28; Os -1.42 2.42 -0.08; Os -2.81 0.02 -0.08"}, "the highest saddle, in r²SCAN": {"on a hop in which": "an atom of Os moves 2.68 Å", "that atom's nearest atoms' distances, Å": {"Os": [2.42, 2.46, 2.47, 2.57, 2.82, 2.82, 2.86, 2.86]}, "guest's nearest atoms' distances, Å": {"Os": [2.69, 2.69, 2.73, 2.73, 2.73, 2.74, 2.76, 2.76, 2.81, 2.83, 2.83]}, "guest's Bader charge, e": -0.39, "guest's Bader volume, Å³": 16.0, "guest's moment, μB": 0.0, "relaxation volume, Å³": 1.9, "atoms around the guest (x y z from it, Å)": "Os 1.29 -0.80 2.22; Os 1.29 -0.80 -2.22; Os -0.11 1.61 -2.20; Os -0.11 1.61 2.20; Os 1.26 -2.42 0.00; Os 1.26 2.44 0.00; Os -1.48 -0.77 -2.20; Os -1.48 -0.77 2.20; Os -1.49 -2.38 0.00; Os -1.50 2.40 0.00; Os -2.83 0.01 0.00"}, "path": {"about": "Energies here are r²SCAN's with the quicker settings, over form A, which is the lowest with the final ones. These hops can be repeated without end, and each round advances the guest by 2.37 Å along [1 -1 0] on average.", "forms": {"A": {"energy, eV": 0.0, "form": "The guest is on a site of Os, 0.1 Å from its centre. Empty site: Os (2.6 Å from the guest)."}, "B": {"energy, eV": 0.04, "form": "The guest is on a site of Os, 0.1 Å from its centre. Empty site: Os (2.6 Å from the guest)."}, "C": {"energy, eV": 0.59, "form": "The guest is on a site of Os, 0.0 Å from its centre. Empty site: Os (4.7 Å from the guest)."}}, "hops": [{"from": "B", "to": "C", "in which": "an atom of Os moves 2.68 Å", "top, eV": 3.28}, {"from": "C", "to": "B", "in which": "an atom of Os moves 2.68 Å", "top, eV": 3.28}, {"from": "B", "to": "B", "in which": "an atom of Os moves 2.78 Å", "top, eV": 3.14}, {"from": "B", "to": "B", "in which": "the guest moves 2.54 Å", "top, eV": 1.8}]}, "run_times": ["r²SCAN relaxation of the perfect supercell, in our DFT code (96 atoms): 90 s on 16 vCPUs (AMD EPYC).", "r²SCAN single points at the full cutoff, on the fine mesh with a search for lower electronic states, and on the coarse mesh, in our DFT code, 2 runs (95 to 96 atoms): 1,422 to 1,762 s each on 16 vCPUs (AMD EPYC).", "single points in PBEsol, RPBE, optB86b-vdW, in our DFT code, 2 runs (95 to 96 atoms): 238 to 382 s each on 8 vCPUs (AMD EPYC).", "relaxations of a reference crystal or molecule in each functional, in our DFT code, 4 runs (1 to 2 atoms): 9 to 31 s each on 8 vCPUs (AMD EPYC, Intel Xeon).", "a search for forms and paths with the learned potential PET-OMat-S 1.0, which only proposes structures (95 atoms): 154 s on 8 vCPUs (AMD EPYC).", "a stretch of the search for the lowest path, which is many r²SCAN relaxations and elastic bands, in our DFT code (95 atoms): 176 s on one H100.", "r²SCAN single points at the full cutoff, on the fine mesh with a search for lower electronic states, and on the coarse mesh, in our DFT code, 7 runs (95 to 96 atoms): 44 to 77 s each on one H100.", "single points in PBEsol, RPBE, optB86b-vdW, in our DFT code, 2 runs (95 to 96 atoms): 13 to 75 s each on one H100.", "a search for single sites' forms with the learned potential PET-OMat-S 1.0, which only proposes structures, 2 runs (95 to 96 atoms): 53 to 122 s each on 4 vCPUs (AMD EPYC).", "r²SCAN relaxations of one site, in our DFT code, 2 runs (95 to 96 atoms): 135 to 175 s each on 8 vCPUs (AMD EPYC, AMD EPYC 9755)."]}